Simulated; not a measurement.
{"formula": "Ag14Mn2Se9", "space_group": "P-3", "property": "magnetic ground state among collinear orders", "method": {"name": "r²SCAN", "program": "dft", "known_error": "On metals of V to Ni other than oxides and halides in our tests, it told rightly whether a magnet has a net moment or is an antiferromagnet in 82 of 96, made strong magnets' net moments 14% too large on average, and gave moments to 13 of 22 that have no magnetic order. Its competing phases and elements may have used any of our builds. Put on one zero, their energies agreed within 0.13 meV per atom in nine of ten, but about one magnetic run in fifty ended in another state."}, "notes": ["The moments are spins alone, and a site's is that within a sphere whose radius is about 0.4 of its atom's shortest bond.", "Plain r²SCAN's moments in the antiferromagnetic metals that we tested were about right where the measured ones are large, but 1 to 2 μB too high where those are about 2 μB or less. Plain r²SCAN also gives moments, small or large, to many metals that have no magnetic order."], "caution": "Some of these results are doubtful; see the notes after them.", "values": {"magnetic_order": "antiferromagnetic", "kind_of_order_is_decided_in_this_method": true, "net_moment_μB_per_formula_unit": 0.0, "site_moments_μB": {"Mn": [4.24, -4.24]}, "list_of_orders": [{"order": "the ground state's order (spins opposed in 2/3 of the Mn–Mn pairs at 6.83 Å and 2/3 at 7.27 Å)", "energy_meV_per_magnetic_atom": -4.2}, {"order": "spins opposed in 1/3 of the Mn–Mn pairs at 6.83 Å and 1/3 at 7.27 Å", "energy_meV_per_magnetic_atom": -3.9}, {"order": "spins opposed in 2/3 of the Mn–Mn pairs at 6.83 Å and 1/3 at 7.27 Å", "energy_meV_per_magnetic_atom": -3.7}, {"order": "spins opposed in 1/3 of the Mn–Mn pairs at 6.83 Å and 2/3 at 7.27 Å", "energy_meV_per_magnetic_atom": -3.5}, {"order": "spins opposed in all of the Mn–Mn pairs at 6.83 Å and none at 7.27 Å", "energy_meV_per_magnetic_atom": -3.4}, {"order": "parallel spins", "energy_meV_per_magnetic_atom": 0}]}, "structure": {"cell": {"a": 7.723, "c": 10.912}, "sites": [["Ag", "2c", 0, 0, 0.2526], ["Ag", "6g", 0.0057, 0.3076, 0.4169], ["Ag", "6g", 0.0357, 0.3521, 0.9192], ["Mn", "2d", "1/3", "2/3", 0.263], ["Se", "1a", 0, 0, 0], ["Se", "2d", "1/3", "2/3", 0.0301], ["Se", "6g", 0.0013, 0.6452, 0.3282]], "relaxed_in": "r²SCAN", "starting_structure": "a calculated one from the Alexandria database"}, "ground_state": {"method": "r²SCAN", "program": "dft", "energy_above_hull_meV_per_atom": 47}, "notes_on_the_results": {"notes": ["By their coarse meshes of k-points, the list's energies can be several meV off.", "Spins are opposed in 2/3 of the Mn–Mn pairs at 6.83 Å and in 2/3 at 7.27 Å. The spins form alternating (110) layers, 3.9 Å apart. With its spins parallel, the net moment is 9.99 μB per formula unit, which counts the spin outside the spheres too.", "This is the lowest state found from eight collinear starts. The list's distances and energies, per Mn, are from rougher runs with fewer k-points, on the structure relaxed from parallel spins. With the full k-points, and relaxed only where that promised a gain, this state lies 5.4 meV per Mn below parallel spins. Relaxing this order promised next to no gain, so its structure is the one to which the parallel start relaxed. The list leaves out further states, from −3.4 up.", "The ground state's bands, in r²SCAN, touch or overlap only slightly, and that functional can close a real gap."]}}